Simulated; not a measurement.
{"formula": "CsGa7", "space_group": "R-3m", "property": "Seebeck coefficient against doping and temperature", "of": {"carriers": "electrons"}, "method": {"name": "Boltzmann equation at a constant relaxation time, on r²SCAN's bands with spin–orbit coupling", "program": "The DFT code and BoltzTraP2 26.3.1", "known_error": "In our tests on six undoped semimetals at 300 K, it had the wrong sign in four, and missed the measured coefficients by 9 to 177 μV/K. In later tests with the DFT code on ScAs and WSi₂, whose bands overlap by over 1 eV, it had the right signs, and missed their small coefficients by up to 7 μV/K. Our only test on a doped crystal whose bands overlap by over 0.1 eV in r²SCAN was Cu₃SbSe₄, which is really a semiconductor, and there it missed measured coefficients by up to 340 μV/K. Our checks add no k-points between the lines that a note describes, so a value can occasionally be off by several times what they show, above all where many bands cross near an edge, as in a supercell."}, "notes": ["Each mass is that of one parabolic band with as many electrons and the same conductivity or Seebeck coefficient. Those are of the electrons alone, and count the undoped crystal's own among them.", "The values without an axis are for grains of all orientations side by side.", "While one sign of carrier conducts, the coefficient depends on how the relaxation time changes with energy, and not on its length. The second set of values has scattering in proportion to the density of states, which in doped crystals missed measurements by more, nearly always falling short, and sometimes had the wrong sign. Among undoped semimetals it had the measured sign in CoSi, NbP, NbAs, TaAs and ScAs, but on r²SCAN's bands not in Fe₂VAl.", "Doping only moves the Fermi level in the static crystal's bands, which is crude at 10²¹ per cm³. Phonon drag and polarons are left out, and whether the crystal can be so doped or so heated isn't calculated."], "caution": "Some of these results are doubtful; see the notes after them.", "structure": {"cell": {"a": 6.644, "c": 28.889}, "sites": [["Cs", "6c", 0, 0, 0.1936], ["Ga", "6c", 0, 0, 0.4549], ["Ga", "18h", 0.1329, 0.8671, 0.6848], ["Ga", "18h", 0.1396, 0.8604, 0.0752]], "relaxed_in": "r²SCAN", "starting_structure": "a measured one from the Crystallography Open Database"}, "values": {"net_doping_per_cm3": [1e+18, 1e+19, 1e+20, 1e+21], "seebeck_coefficient_microvolt_per_K": {"300 K": [-29, -29, -27, -14], "600 K": [-45, -45, -43, -30], "900 K": [-52, -52, -52, -43]}, "seebeck_coefficient_with_scattering_by_density_of_states_microvolt_per_K": {"300 K": [38, 37, 30, -5], "600 K": [102, 102, 97, 31], "900 K": [101, 102, 103, 75]}, "seebeck_coefficient_by_axis_microvolt_per_K": {"a": {"300 K": [-28, -27, -26, -13], "600 K": [-42, -42, -41, -29], "900 K": [-49, -49, -49, -41]}, "c": {"300 K": [-56, -55, -50, -26], "600 K": [-101, -100, -93, -50], "900 K": [-132, -131, -123, -74]}}, "conductivity_over_relaxation_time_1e18_per_ohm_m_s": {"300 K": [130, 130, 140, 170], "600 K": [120, 120, 130, 160], "900 K": [120, 120, 120, 160]}, "conductivity_over_relaxation_time_by_axis_1e18_per_ohm_m_s": {"a": {"300 K": [190, 190, 190, 240], "600 K": [180, 180, 180, 230], "900 K": [170, 170, 180, 220]}, "c": {"300 K": [18, 19, 20, 30], "600 K": [16, 16, 18, 28], "900 K": [14, 14, 16, 26]}}, "undoped_seebeck_coefficient_microvolt_per_K": {"300 K": -29, "600 K": -45, "900 K": -52}, "undoped_seebeck_coefficient_with_scattering_by_density_of_states_microvolt_per_K": {"300 K": 38, "600 K": 102, "900 K": 101}, "undoped_seebeck_coefficient_by_axis_microvolt_per_K": {"a": {"300 K": -28, "600 K": -42, "900 K": -49}, "c": {"300 K": -56, "600 K": -101, "900 K": -132}}, "undoped_conductivity_over_relaxation_time_1e18_per_ohm_m_s": {"300 K": 130, "600 K": 120, "900 K": 120}, "undoped_conductivity_over_relaxation_time_by_axis_1e18_per_ohm_m_s": {"a": {"300 K": 190, "600 K": 180, "900 K": 170}, "c": {"300 K": 18, "600 K": 16, "900 K": 14}}, "undoped_carriers_of_each_sign_per_cm3": {"300 K": 6.2e+20, "600 K": 6.3e+20, "900 K": 6.5e+20}, "fermi_level_above_the_conduction_band_bottom_eV": {"300 K": [0.15, 0.15, 0.16, 0.24], "600 K": [0.13, 0.13, 0.14, 0.23], "900 K": [0.1, 0.1, 0.12, 0.22]}, "conductivity_mass_in_electron_masses": {"300 K": [0.28, 0.28, 0.29, 0.42], "600 K": [0.33, 0.33, 0.34, 0.44], "900 K": [0.38, 0.38, 0.39, 0.47]}, "seebeck_mass_in_electron_masses": {"300 K": [1.6, 1.6, 1.6, 1.1], "600 K": [1.5, 1.5, 1.5, 1.3], "900 K": [1.5, 1.5, 1.5, 1.3]}, "highest_power_factor_over_relaxation_time_1e10_W_per_m_K2_s": {"300 K": 11, "600 K": null, "900 K": 34}, "doping_at_that_power_factor_per_cm3": {"300 K": 1e+17, "600 K": null, "900 K": 3e+20}, "seebeck_coefficient_at_that_power_factor_microvolt_per_K": {"300 K": -29, "600 K": null, "900 K": -51}, "overlap_of_these_bands_eV": 0.92}, "ground_state": {"method": "r²SCAN", "program": "dft", "energy_above_hull_meV_per_atom": 0, "magnetic_order": "none"}, "notes_on_the_results": {"notes": ["The undoped crystal's own electrons and holes change the coefficient by 10 μV/K or more up to 10²¹ per cm³ at 300 K, up to 10²¹ at 600 K and up to 10²¹ at 900 K, and the second set's often at heavier doping and lower temperature too. Those values hang on the overlap, and on giving electrons and holes the same relaxation time. r²SCAN can close a real gap. HSE06 gives these bands no gap.", "The bands have an overlap of 0.92 eV, against an overlap of 0.84 eV without spin–orbit coupling. A narrow gap or an overlap can change much with the method, and these results with it.", "Within 0.3 eV of their bottom, the conduction bands have minima at a point near k = (0, 0.32, 1.26) (6 valleys), at the zone-boundary point k = (0, 0.5, 1) (3 valleys, 0.02 eV higher), at the zone-boundary point k = (0.5, 0, 0.5) (3 valleys, 0.05 eV higher), at a point near k = (0.33, 0.33, 0) (2 valleys, 0.06 eV higher) and further off at other points. Here k is in the reciprocal axes of the conventional cell. Valleys with a barrier of under 15 meV between them count as one. Where two bands cross, the interpolation can make the crossing look like a valley.", "The sums count the calculated bands' states within 1.2 eV of the band edges, with BoltzTraP2's limit on the Fermi function's argument (fd._FD_XMAX) set to 60. For the second set, our script finds the mean squared velocity at each energy in bins of 0.005 meV, on up to eight randomly shifted k-meshes.", "BoltzTraP2 interpolated the bands from 2,017 k-points that symmetry leaves distinct, and misses further points in and around the overlap by about 3 meV. The crystal's lattice planes lie up to 9.6 Å apart, so each k-point near a band edge was put on a line of 12 across the zone, at right angles to those planes. As a check, the sums were repeated with lines of half as many, and with a Fourier series that is smoother from one line to the next, and on a coarser mesh of the interpolated bands, each time with other random shifts. That changes the given tables of Seebeck coefficients and conductivities by 1% or less, with a coefficient's size taken as at least 86 μV/K and at most 500. Any that it changes by over 5%, or doesn't give, is null, as is an axis's coefficient wherever its conductivity is. So is any mass or power factor that rests on one, or itself changes by over 10%, or whose best doping isn't settled.", "If the real crystal has a gap, even HSE06 may leave it too narrow or closed, since the structure was relaxed without one, which can move the bonds that set it.", "The undoped values hang on the overlap, and the coefficient above all on the assumption that electrons and holes have the same relaxation time. At 300, 600 and 900 K the two sets disagree even in its sign, so the bands alone don't settle it.", "The highest power factor is sought among the dopings of 10¹⁷ to 10²¹ per cm³ that give the coefficient the carriers' own sign, and leave the Fermi level within 0.5 eV of the overlap. At 300 K it is still rising at one of those limits. At 300 and 900 K its coefficient is under 100 μV/K in size, so the carriers' own conduction of heat would leave a poor thermoelectric."]}, "run_times": {"this_property": ["r²SCAN+SOC single point with band energies, 6 runs (16 atoms, 196 k-points): from 31 s (bands at 16 k-points) to 97 s (bands at 110 k-points) on 16 vCPUs, summing to 6.8 min.", "r²SCAN+SOC single point with band energies, 8 runs (16 atoms, 196 k-points): from 76 s to 11 min (both of those: bands at 175 k-points) on 16 vCPUs (Intel Xeon), summing to 37 min.", "BoltzTraP2, band interpolation and Boltzmann transport, 4 runs (16 atoms, 13 bands): from 28 s to 65 s (both of those: 2,017 irreducible k-points) on 4 vCPUs (AMD EPYC), summing to 3.3 min.", "BoltzTraP2, band interpolation and search for valleys (16 atoms, 13 bands, 618 irreducible k-points): 7 s on 4 vCPUs (AMD EPYC).", "Together these used 12 vCPU-hours."]}}